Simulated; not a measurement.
{"material": "amorphous SiO₂/largely crystalline HfO₂ with an oxide layer of 50% Ba and 50% V", "family": "dipole layers between amorphous silica and largely crystalline hafnia", "design": {"dopant": "Ba", "codopant": "V", "share": 50}, "added_cations_1e14_per_cm2": {"Ba": 3.63, "V": 3.63}, "method": "Learned potentials made this structure. NEP89 quenched the two films, and PET-MAD relaxed them, and then, with every mass set to 25 u, melted the middle of the stack at 5000 K, held it at 3200 K for 4.5 ps, cooled it to 1400 K in 9 ps and then to 100 K, and relaxed it. r²SCAN at 500 eV (PAW, Γ point, dipole correction) then relaxed it for up to 12 steps, towards 0.12 eV/Å. Atoms tagged 0 stayed where the potentials put them, and those tagged 2 moved as one body. The undoped stacks' and crystalline oxides' values were calculated beforehand in the DFT code, with the same PAW files. A threshold shift is the vacuum step of a blank, which is the same stack with a layer of HfO₂, less this stack's.", "check_against_measurements": "This method missed its check: for six elements, differences between mean shifts were 0.32 V off, where 0.25 was allowed and predicting no change gives 0.44. That supports a large change's direction, and not its size. The other quantities are unchecked. No measured shift was compared for Ba. No measured shift was compared for V.", "limits": "There is no silicon channel, gate metal or fixed charge, and the layer was put at the interface by hand. The potentials have no explicit long-range electrostatics. PET-MAD's energies favour large dipoles more than r²SCAN's do, so it probably exaggerates differences between layers. The slab's free faces can set its gap. The melt's height is fixed by an assumed volume for each oxide, which the added thickness mostly repeats.", "note": "This is one small glass. Its step scatters from glass to glass by 0.6 to 1.2 V, depending on the layer, so only the mean of many is a prediction. A state's shares are as the DFT code divides it among the atoms, and another division would give other shares.", "zero_of_the_shifts": "The blank only adds HfO₂ to HfO₂, which should shift nothing, yet its vacuum step lies 0.26 ± 0.05 V from that of the stack with no layer, for an unknown cause. So the zero of these shifts is unsure by about that much, and those from the blank were mostly more negative than the measured ones.", "threshold_shift_of_all_cells_V": {"mean": -0.621, "standard_error": 0.083, "cells": 127, "mean_from_the_stack_with_no_layer": -0.362}, "r2SCAN": {"vacuum_step_hafnia_less_silica_eV": -2.077, "slab_gap_eV": 0.977, "highest_filled_state_shares": {"O": 0.94, "Si": 0.05, "Hf": 0.0, "Ba": 0.01, "V": 0.0}, "lowest_empty_state_shares": {"O": 0.23, "Si": 0.0, "Hf": 0.03, "Ba": 0.0, "V": 0.74}, "threshold_shift_V": 0.725, "largest_force_left_eV_per_angstrom": 0.101, "dopants": {"Ba": {"effective_coordination_number": 5.74, "oxygen_bond_angstrom": 2.71, "share_of_its_oxygens_on_Si": 0.62, "share_of_its_oxygens_on_Hf": 0.29}, "V": {"effective_coordination_number": 4.28, "oxygen_bond_angstrom": 1.76, "share_of_its_oxygens_on_Si": 0.26, "share_of_its_oxygens_on_Hf": 0.68}}, "Si_O_Si_bridges": 43, "oxygens_on_one_Si": 10, "O_O_bonds": 0}, "structure_from_the_learned_potentials": {"cell_angstrom": [10.5, 10.5, 30.0], "elements": "O O O O Si O O Si O Si O Si O O O O O Si Si O O Si Si Si O Si O O O Si O O O Si Si O O O Si O Si O O Si O Si O O Si O O O O O Si O O O O O O Si O Si Si O O O Si O O Si O O Hf O O O O O Hf O Hf Hf O O O Hf Hf O Hf Hf O O Hf Hf O O O O O O O O O Hf O O Hf Hf O O O O O O O Hf O O O Hf Hf Hf O Hf Hf O O O Hf O O O Hf O O O Hf O Hf O Hf O O O Ba O O Ba O V O Ba O V V V O O O O O Ba O O", "tags": "1110101011001110101010100111111101010000011100000000000110011100111100011122121222121121222221111111221212212122121121211121112222122112211121221111111111111111111111", "positions_angstrom": [[2.368, 5.57, 11.801], [7.847, 8.254, 9.972], [9.234, 3.486, 15.272], [5.884, 2.443, 5.699], [9.892, 2.31, 10.675], [0.564, 1.267, 5.614], [7.172, 2.144, 12.671], [8.22, 1.629, 8.499], [8.892, 5.994, 9.512], [3.066, 5.917, 10.394], [4.979, 0.571, 7.465], [3.121, 4.092, 7.882], [8.011, 10.175, 12.018], [1.913, 9.175, 15.52], [10.152, 5.804, 11.998], [8.508, 2.124, 5.46], [7.822, 7.609, 12.585], [9.2, 8.319, 6.077], [2.706, 7.867, 8.597], [8.0, 7.351, 5.471], [5.464, 0.842, 10.052], [5.835, 0.018, 8.718], [7.394, 8.681, 11.535], [1.862, 1.843, 8.977], [3.276, 1.653, 5.831], [4.798, 8.385, 10.223], [8.468, 1.944, 10.029], [3.375, 4.711, 9.367], [10.173, 3.864, 10.426], [1.057, 5.431, 12.789], [7.878, 4.487, 11.492], [1.984, 6.77, 9.531], [7.012, 6.582, 7.748], [9.218, 5.138, 10.836], [3.934, 6.487, 6.369], [3.313, 8.952, 9.668], [9.583, 1.3, 7.696], [5.411, 6.386, 5.675], [4.66, 1.943, 6.649], [0.157, 7.94, 5.427], [6.974, 6.236, 6.146], [3.804, 7.296, 17.072], [3.137, 1.969, 10.0], [6.62, 3.621, 12.099], [1.915, 0.639, 7.885], [9.534, 1.0, 6.093], [1.792, 3.168, 8.014], [2.84, 7.321, 5.51], [8.152, 7.243, 8.708], [7.395, 0.229, 8.311], [2.162, 9.77, 5.624], [4.149, 7.168, 7.811], [7.429, 4.682, 5.828], [3.195, 5.057, 6.594], [1.643, 8.293, 6.007], [4.173, 1.573, 12.393], [4.431, 6.816, 10.561], [9.048, 9.944, 5.826], [7.467, 2.858, 7.741], [5.732, 8.87, 11.449], [5.509, 3.276, 10.943], [8.34, 1.038, 12.817], [4.41, 3.12, 7.738], [1.981, 0.748, 6.24], [4.56, 1.922, 10.885], [0.654, 1.546, 10.025], [5.631, 8.938, 8.913], [9.731, 1.722, 12.186], [7.337, 3.072, 6.133], [9.196, 7.953, 7.68], [1.437, 8.235, 7.604], [4.268, 6.458, 15.702], [9.897, 5.972, 18.828], [0.472, 8.512, 20.964], [2.217, 0.501, 24.145], [0.465, 6.9, 24.569], [7.721, 5.884, 20.337], [2.221, 9.748, 22.56], [2.231, 3.039, 18.962], [5.718, 9.755, 22.557], [9.216, 0.502, 24.143], [5.718, 7.228, 22.758], [9.29, 9.728, 20.415], [5.717, 0.505, 24.141], [3.946, 5.766, 20.585], [0.553, 5.949, 20.949], [5.717, 1.978, 22.751], [7.528, 2.334, 18.938], [7.469, 8.342, 23.041], [7.468, 4.46, 24.514], [5.717, 5.754, 24.146], [0.469, 3.088, 23.043], [3.969, 4.459, 24.517], [0.49, 3.304, 20.855], [7.841, 7.039, 18.518], [0.395, 1.895, 19.088], [5.747, 3.557, 18.926], [3.963, 3.329, 20.929], [7.017, 8.736, 17.463], [5.765, 7.162, 15.747], [0.468, 4.458, 24.514], [9.218, 7.223, 22.748], [0.506, 0.544, 20.614], [7.471, 6.902, 24.568], [4.731, 9.039, 18.611], [7.468, 3.092, 23.04], [2.218, 7.22, 22.755], [2.458, 1.602, 15.38], [3.966, 8.34, 23.045], [9.328, 4.646, 20.439], [7.468, 9.71, 24.516], [0.466, 9.707, 24.511], [7.56, 3.369, 20.835], [2.218, 1.971, 22.753], [3.9, 8.493, 20.895], [3.786, 0.542, 20.45], [3.966, 6.9, 24.573], [5.85, 4.954, 20.391], [9.219, 1.974, 22.753], [7.388, 8.968, 20.757], [9.531, 8.307, 19.024], [2.27, 4.505, 20.449], [3.967, 3.091, 23.042], [3.74, 7.196, 19.154], [9.345, 3.355, 18.876], [2.124, 9.856, 20.336], [2.217, 5.751, 24.146], [5.717, 4.506, 22.559], [3.967, 1.651, 24.569], [3.969, 9.709, 24.518], [2.844, 0.238, 16.644], [7.467, 1.652, 24.566], [9.215, 9.751, 22.558], [3.609, 7.231, 14.407], [5.518, 9.791, 20.386], [9.219, 4.5, 22.557], [0.468, 1.649, 24.572], [2.007, 5.907, 18.921], [4.214, 2.118, 19.23], [1.922, 8.287, 19.05], [9.217, 5.754, 24.14], [8.9, 0.842, 19.296], [0.469, 8.337, 23.04], [2.22, 4.5, 22.561], [2.119, 8.956, 12.844], [8.045, 6.053, 17.0], [1.398, 4.091, 16.039], [8.716, 0.914, 14.43], [3.95, 4.918, 15.76], [5.095, 2.585, 14.927], [4.223, 1.517, 17.389], [0.554, 7.033, 19.567], [7.564, 2.097, 16.888], [7.932, 6.006, 14.366], [4.763, 9.816, 16.029], [2.1, 8.074, 14.199], [8.996, 2.004, 15.885], [5.425, 8.558, 16.918], [1.831, 0.424, 18.435], [5.757, 6.566, 19.013], [6.11, 1.022, 19.589], [1.13, 4.025, 13.523], [6.095, 4.355, 13.407], [1.798, 1.183, 12.921], [10.352, 1.761, 16.955], [1.032, 6.627, 13.983]]}, "structure_after_r2SCAN": {"cell_angstrom": [10.5, 10.5, 30.0], "elements": "O O O O Si O O Si O Si O Si O O O O O Si Si O O Si Si Si O Si O O O Si O O O Si Si O O O Si O Si O O Si O Si O O Si O O O O O Si O O O O O O Si O Si Si O O O Si O O Si O O Hf O O O O O Hf O Hf Hf O O O Hf Hf O Hf Hf O O Hf Hf O O O O O O O O O Hf O O Hf Hf O O O O O O O Hf O O O Hf Hf Hf O Hf Hf O O O Hf O O O Hf O O O Hf O Hf O Hf O O O Ba O O Ba O V O Ba O V V V O O O O O Ba O O", "tags": "1110101011001110101010100111111101010000011100000000000110011100111100011122121222121121222221111111221212212122121121211121112222122112211121221111111111111111111111", "positions_angstrom": [[2.352, 5.454, 11.743], [7.798, 8.206, 9.961], [9.219, 3.204, 15.052], [5.884, 2.443, 5.699], [9.907, 2.286, 10.653], [0.564, 1.267, 5.614], [7.177, 2.107, 12.56], [8.22, 1.629, 8.499], [8.918, 5.983, 9.457], [3.065, 5.885, 10.372], [4.979, 0.571, 7.465], [3.121, 4.092, 7.882], [7.966, 10.151, 11.816], [1.885, 8.731, 15.302], [10.137, 5.719, 11.93], [8.508, 2.124, 5.46], [7.812, 7.622, 12.585], [9.2, 8.319, 6.077], [2.699, 7.85, 8.587], [8.0, 7.351, 5.471], [5.469, 0.828, 10.051], [5.835, 0.018, 8.718], [7.349, 8.639, 11.502], [1.862, 1.843, 8.977], [3.276, 1.653, 5.831], [4.782, 8.357, 10.198], [8.468, 1.944, 10.026], [3.398, 4.691, 9.356], [10.174, 3.827, 10.334], [1.022, 5.16, 12.647], [7.863, 4.459, 11.398], [1.984, 6.744, 9.516], [7.012, 6.582, 7.748], [9.212, 5.09, 10.746], [3.934, 6.487, 6.369], [3.295, 8.931, 9.674], [9.583, 1.3, 7.696], [5.411, 6.386, 5.675], [4.66, 1.943, 6.649], [0.157, 7.94, 5.427], [6.974, 6.236, 6.146], [3.771, 6.858, 16.665], [3.125, 1.94, 10.002], [6.613, 3.594, 12.022], [1.915, 0.639, 7.885], [9.534, 1.0, 6.093], [1.792, 3.168, 8.014], [2.84, 7.321, 5.51], [8.152, 7.243, 8.708], [7.395, 0.229, 8.311], [2.162, 9.77, 5.624], [4.149, 7.168, 7.811], [7.429, 4.682, 5.828], [3.195, 5.057, 6.594], [1.643, 8.293, 6.007], [4.179, 1.494, 12.345], [4.416, 6.794, 10.553], [9.048, 9.944, 5.826], [7.467, 2.858, 7.741], [5.69, 8.838, 11.442], [5.477, 3.269, 10.896], [8.312, 0.965, 12.651], [4.41, 3.12, 7.738], [1.981, 0.748, 6.24], [4.556, 1.906, 10.853], [0.658, 1.505, 10.013], [5.615, 8.938, 8.906], [9.736, 1.646, 12.136], [7.337, 3.072, 6.133], [9.196, 7.953, 7.68], [1.437, 8.235, 7.604], [4.265, 6.043, 15.288], [9.748, 5.536, 18.443], [0.354, 8.03, 20.545], [2.088, 0.035, 23.73], [0.336, 6.434, 24.154], [7.581, 5.43, 19.988], [2.092, 9.282, 22.146], [2.109, 2.623, 18.567], [5.589, 9.289, 22.142], [9.087, 0.037, 23.728], [5.589, 6.762, 22.343], [9.162, 9.277, 19.996], [5.588, 0.039, 23.727], [3.795, 5.314, 20.162], [0.43, 5.497, 20.544], [5.588, 1.512, 22.337], [7.386, 1.892, 18.594], [7.34, 7.876, 22.626], [7.339, 3.994, 24.099], [5.588, 5.289, 23.731], [0.34, 2.622, 22.628], [3.84, 3.993, 24.103], [0.364, 2.847, 20.459], [7.698, 6.6, 18.19], [0.28, 1.46, 18.732], [5.603, 3.11, 18.559], [3.828, 2.887, 20.536], [6.914, 8.318, 17.162], [5.739, 6.775, 15.372], [0.338, 3.992, 24.1], [9.089, 6.757, 22.334], [0.385, 0.061, 20.211], [7.342, 6.436, 24.153], [4.551, 8.633, 18.198], [7.339, 2.626, 22.626], [2.088, 6.755, 22.34], [2.368, 1.171, 15.048], [3.837, 7.874, 22.63], [9.198, 4.213, 20.036], [7.339, 9.244, 24.101], [0.337, 9.241, 24.097], [7.426, 2.919, 20.452], [2.089, 1.505, 22.339], [3.77, 8.026, 20.48], [3.687, 0.077, 20.113], [3.836, 6.435, 24.158], [5.702, 4.508, 20.002], [9.09, 1.508, 22.339], [7.271, 8.486, 20.343], [9.45, 7.877, 18.599], [2.133, 4.075, 20.035], [3.838, 2.625, 22.628], [3.615, 6.751, 18.725], [9.214, 2.909, 18.51], [2.026, 9.404, 19.929], [2.088, 5.285, 23.732], [5.588, 4.04, 22.144], [3.838, 1.185, 24.154], [3.84, 9.243, 24.103], [2.815, -0.163, 16.3], [7.337, 1.186, 24.152], [9.086, 9.285, 22.143], [3.603, 6.862, 14.025], [5.399, 9.319, 19.968], [9.089, 4.035, 22.142], [0.338, 1.183, 24.158], [1.857, 5.473, 18.502], [4.081, 1.651, 18.878], [1.791, 7.854, 18.618], [9.088, 5.288, 23.726], [8.766, 0.397, 18.923], [0.339, 7.871, 22.625], [2.091, 4.034, 22.147], [1.943, 8.524, 12.61], [7.794, 5.526, 16.735], [1.406, 3.66, 15.727], [8.628, 0.648, 14.237], [3.891, 4.52, 15.406], [5.131, 2.293, 14.713], [4.191, 1.125, 17.022], [0.423, 6.618, 19.163], [7.446, 1.777, 16.559], [8.06, 5.824, 14.183], [4.717, 9.415, 15.648], [2.058, 7.664, 13.977], [8.928, 1.724, 15.641], [5.348, 8.148, 16.536], [1.813, 0.031, 18.099], [5.626, 6.158, 18.683], [5.983, 0.561, 19.219], [1.054, 3.678, 13.194], [6.11, 4.296, 13.346], [1.821, 0.729, 12.579], [10.296, 1.354, 16.645], [1.006, 6.202, 13.98]]}, "run_times": ["melt and quench of 2 cells with the learned potential PET-MAD, 64 runs (166 atoms): 2,913 to 5,235 s each on 4 vCPUs (AMD EPYC, Intel Xeon).", "r²SCAN relaxation, 128 runs (166 atoms): 122 to 1,188 s each on 16 vCPUs (AMD EPYC, Intel Xeon).", "HSE06 single point, 4 runs (166 atoms): 581 to 1,053 s each on 16 vCPUs (AMD EPYC)."]}